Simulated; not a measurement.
{"formula": "Ba3Ag2Ge3", "space_group": "Cmcm", "property": "Bader charges", "method": {"name": "r²SCAN, with Bader's analysis of the density", "program": "our DFT code", "known_error": "In our tests on over 100 crystals, our DFT code's and VASP's mean charges of an element differed by 0.01 e in the median, and by about 0.3 e at most, in perchlorates, where our DFT code's match a calculation with all the electrons."}, "notes": ["Sites are numbered by element in the order of the structure's list, and are given only where an element's atoms differ by 0.05 e or more.", "A Bader charge is not an oxidation state: in a salt it's usually smaller, and in an alloy it also counts how the atoms share the space.", "Our own script averages the atoms' charges, and gives any maximum of the density on a bond between two like atoms of a non-metal or metalloid to those atoms.", "Electrons between the atoms, as in an electride, count as an atom's unless the density has a maximum there."], "caution": "The crystal's structure or ground state is in some doubt; see the notes after the results.", "values": {"mean_charges_e": {"Ba": 1.25, "Ag": -0.5, "Ge": -0.91}, "charges_of_unlike_sites_e": {"Ba1": 1.2, "Ba2": 1.27, "Ge1": -1.23, "Ge2": -0.75}, "mean_basin_volumes_Å3": {"Ba": 29.2, "Ag": 27.0, "Ge": 32.3}}, "structure": {"cell": {"a": 4.74, "b": 12, "c": 16.762}, "sites": [["Ba", "4c", 0, 0.065, 0.25], ["Ba", "8f", 0, 0.3532, 0.0991], ["Ag", "8f", 0, 0.3552, 0.615], ["Ge", "4c", 0, 0.7701, 0.25], ["Ge", "8f", 0, 0.0782, 0.0458]], "relaxed_in": "r²SCAN", "starting_structure": "a calculated one from the Alexandria database"}, "ground_state": {"method": "r²SCAN", "program": "our DFT code", "energy_above_hull_meV_per_atom": 49, "magnetic_order": "ferromagnetic", "kind_of_order_is_decided_in_this_method": false}, "notes_on_the_results": {"notes": ["The remaining notes are on the crystal's structure and ground state.", "The magnetic order is undecided, since a rougher run with opposed spins, which are slight within the atomic spheres, ended near or below parallel spins and wasn't followed up. DFT often gives a metal weak moments that the real one lacks, so this one's may not be real."]}, "run_times": {"this_property": ["Our DFT code, r²SCAN single point with Bader charges (16 atoms, 216 k-points, spin-polarised): 2.4 min on 16 vCPUs (Intel Xeon)."]}}